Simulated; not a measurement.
{"formula": "CrFe4Ir", "space_group": "F-43m", "property": "magnetic ground state among collinear orders", "method": {"name": "r²SCAN", "program": "dft", "known_error": "On metals of V to Ni other than oxides and halides in our tests, it told rightly whether a magnet has a net moment or is an antiferromagnet in 82 of 96, made strong magnets' net moments 14% too large on average, and gave moments to 13 of 22 that have no magnetic order. Its competing phases and elements may have used any of our builds. Put on one zero, their energies agreed within 0.13 meV per atom in nine of ten, but about one magnetic run in fifty ended in another state."}, "notes": ["The moments are spins alone, and a site's is that within a sphere whose radius is about 0.4 of its atom's shortest bond.", "The values with spin–orbit coupling rest on a further run, with no atom moved and the spins started along c. All the others leave it out.", "Moments that are too large can reverse the polarisation's sign, as they do in iron.", "r²SCAN puts the magnetic metals Cr, Fe and Co too low in energy beside many of their compounds, so one that has been made can seem unstable, most of all where that element is among its competing phases.", "In our tests r²SCAN made most magnetic metals' net moments too large, a few by over half. A weak moment can be several times too large, and even a large one may not be real."], "caution": "Some of these results are doubtful; see the notes after them.", "values": {"magnetic_order": "ferrimagnetic", "kind_of_order_is_decided_in_this_method": true, "net_moment_μB_per_formula_unit": 7.54, "magnetisation_T": 1.16, "site_moments_μB": {"Cr": -3.36, "Fe": 2.72, "Ir": 0.56}, "spin_polarisation_at_fermi_level_percent": -45, "with_spin_orbit": {"sizes_of_spin_moments_μB": {"Cr": 3.36, "Fe": 2.69, "Ir": 0.5}, "net_spin_moment_μB_per_formula_unit": 7.37}, "without_it_on_the_same_k_points": {"sizes_of_spin_moments_μB": {"Cr": 3.37, "Fe": 2.7, "Ir": 0.51}, "net_spin_moment_μB_per_formula_unit": 7.37}, "list_of_orders": [{"order": "the ground state's order (spins opposed in none of the Fe–Fe pairs at 2.38 Å, none at 2.41 Å and all of the Cr–Fe pairs at 2.81 Å)", "energy_meV_per_magnetic_atom": -198}, {"order": "parallel spins", "energy_meV_per_magnetic_atom": 0}, {"order": "spins opposed in none of the Fe–Fe pairs at 2.38 Å, 2/3 at 2.41 Å and half of the Cr–Fe pairs at 2.81 Å", "energy_meV_per_magnetic_atom": 23}]}, "structure": {"cell": {"a": 6.716}, "sites": [["Cr", "4a", 0, 0, 0], ["Fe", "16e", 0.6245, 0.6245, 0.6245], ["Ir", "4c", 0.25, 0.25, 0.25]], "relaxed_in": "r²SCAN", "starting_structure": "a calculated one from the Alexandria database"}, "ground_state": {"method": "r²SCAN", "program": "dft", "energy_above_hull_meV_per_atom": 113}, "notes_on_the_results": {"notes": ["By their coarse meshes of k-points, the list's energies can be several meV off.", "The polarisation is averaged over about 0.1 eV, and is negative since it favours the minority spin.", "Spins are parallel out to 2.38 Å, and opposed in all of the Cr–Fe pairs at 2.79 Å.", "This is the lowest state found from 11 collinear starts. The list's distances and energies, per Cr or Fe atom, are from rougher runs with fewer k-points, on the structure relaxed from parallel spins. With the two compared states relaxed and with the full k-points, this state lies 206 meV per Cr or Fe atom below parallel spins. The list leaves out further states, from +27 up."]}}